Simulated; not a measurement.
{"formula": "Fe2IrPt", "space_group": "P4/mmm", "property": "altermagnetism and spin splitting", "method": {"name": "r²SCAN", "program": "dft", "known_error": "Its classing of a given order agreed with a second analysis for all 137 antiferromagnets in our tests, so it is as sure as the calculated order and structure."}, "notes": ["The values leave out spin–orbit coupling.", "The remaining notes are on the crystal's structure and ground state.", "r²SCAN can give a metal moments that are too large, or that the real one lacks, and can choose the wrong order."], "structure": {"cell": {"a": 2.782, "c": 7.035}, "sites": [["Fe", "2g", 0, 0, 0.2416], ["Ir", "1c", 0.5, 0.5, 0], ["Pt", "1d", 0.5, 0.5, 0.5]], "relaxed_in": "r²SCAN", "starting_structure": "a calculated one from the Alexandria database"}, "values": {"is_altermagnet": false, "largest_spin_moment_within_a_sphere_μB": 3.27}, "measured": ["Measured on FePt0.5Ir0.5 (alloy): ordered moment 3 μB (powder, for Fe, neutron diffraction)."], "ground_state": {"method": "r²SCAN", "program": "dft", "energy_above_hull_meV_per_atom": 0, "magnetic_order": "antiferromagnetic"}, "notes_on_the_results": {"notes": ["In the calculated order, spins are opposed in all of the Fe–Fe pairs at 2.78 Å and in all at 3.40 Å. The real crystal's pattern can be another.", "It isn't an altermagnet, since a translation takes one spin's atoms to the other's, which makes the two spins' bands the same at every k-point. None of the orders that were searched is one."]}}